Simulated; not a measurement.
{"formula": "Ga2SeS", "space_group": "P-3m1", "property": "lattice thermal conductivity", "of": {"temperature_K": 300}, "method": {"name": "the phonons' Boltzmann equation with three-phonon, four-phonon and isotope scattering, and wave-like tunnelling between branches, on forces from r²SCAN+rVV10", "program": "The DFT code, phono3py 4.13 and FourPhonon 1.3, with our own scripts for the force constants", "known_error": "In our test of r²SCAN+rVV10 near 300 K on 14 crystals of layers or chains, and none of molecules, it was typically a factor of 1.4 from the measured value, and mostly too high."}, "notes": ["Se and S are ordered here on sites with like surroundings, over which a real sample may mix them at random. The conductivity is the ordered model's. Scattering by disorder is left out, so the disordered alloy's may be several times lower, above all where it mixes unlike masses.", "The conductivity is a mean over directions, for the perfect lattice as it is at 0 K, whether or not that survives to this temperature.", "The force constants were fitted to the forces in 108 randomly displaced supercells, with Born charges found by perturbation theory with r²SCAN.", "Across weak bonds the value is the least sure: in three layered crystals, other random supercells moved it by 11 to 24%, and the ratio of the best direction to the worst by up to 37%.", "The strongest bonds set the cubic forces' share, which says little of a loosely held atom.", "The carriers' medians are weighted by the heat that each mode carries, and that of the free path needn't be the product of the other two. These medians follow whichever modes still carry the heat, so more scattering can raise them.", "The carriers' speed along a direction is only its part that way, and the figures that name no direction are of the mean.", "Branches are counted from the lowest at each wavevector.", "The phonons' mesh has 1,445 wavevectors, and a listed mode's share of the heat is that of all its equivalent wavevectors together. The modes nearest Γ also stand for the longer waves that the mesh misses, so their shares, and those of the lowest frequencies, depend on the mesh.", "The grains' walls are taken to scatter every phonon. The values by axis within one grain include tunnelling.", "An element's sites are numbered in the order in which the structure lists them.", "Wavevectors q are in the reciprocal axes of the conventional cell.", "The remaining notes are on the crystal's structure and ground state.", "The gap in r²SCAN+rVV10 is typically 20 to 30% too narrow, by our tests."], "structure": {"cell": {"a": 3.668, "c": 15.828}, "sites": [["Ga", "2d", "1/3", "2/3", 0.1655], ["Ga", "2d", "1/3", "2/3", 0.3193], ["Se", "2d", "1/3", "2/3", 0.6051], ["S", "2d", "1/3", "2/3", 0.8996]], "relaxed_in": "r²SCAN+rVV10", "starting_structure": "a calculated one from the Materials Project"}, "values": {"conductivity_W_per_m_K": 19, "conductivity_by_axis_W_per_m_K": {"a": 28, "b": 28, "c": 1.8}, "isotopically_pure_conductivity_W_per_m_K": 20, "conductivity_in_100_nm_grains_W_per_m_K": 9.1, "conductivity_by_axis_within_one_100_nm_grain_W_per_m_K": {"a": 13, "b": 13, "c": 0.68}, "frequency_below_which_heat_is_carried_in_100_nm_grains_cm-1": {"50%": 75, "90%": 128}, "percent_of_heat_by_the_lowest_three_branches_in_100_nm_grains": 29, "lattice_thermal_diffusivity_mm2_per_s": 12, "isochoric_heat_capacity_MJ_per_m3_K": 1.65, "heat_carriers": {"median_free_path_nm": 98, "median_speed_km_per_s": 2.3, "median_lifetime_ps": 34, "percent_of_heat_capacity_that_carries_half_the_heat": 2.8}, "heat_carriers_along_the_best_direction": {"median_speed_km_per_s": 2.0, "median_lifetime_ps": 33, "percent_of_heat_capacity_that_carries_half_the_heat": 1.9}, "heat_carriers_along_the_worst_direction": {"median_speed_km_per_s": 1.3, "median_lifetime_ps": 81, "percent_of_heat_capacity_that_carries_half_the_heat": 0.15}, "frequency_below_which_heat_is_carried_cm-1": {"50%": 59, "90%": 118}, "percent_of_heat_by_frequency_cm-1": {"0 to 20": 7, "20 to 40": 27, "40 to 60": 17, "60 to 80": 17, "80 to 100": 10, "100 to 120": 13, "120 to 140": 5, "over 140": 3}, "percent_of_heat_by_branch": {"1": 13, "2": 12, "3": 10, "4": 17, "5": 13, "6": 10, "7 to 24": 26}, "modes_that_carry_the_most_heat": [{"branch": 4, "at": "q = (1/17, 0, 0)", "equivalent_wavevectors": 6, "frequency_cm-1": 31, "speed_km_per_s": 4.8, "lifetime_ps": 170, "percent_of_heat": 4.0}, {"branch": 4, "at": "q = (0, 1/17, 1/5)", "equivalent_wavevectors": 6, "frequency_cm-1": 32, "speed_km_per_s": 4.6, "lifetime_ps": 150, "percent_of_heat": 2.6}, {"branch": 4, "at": "q = (1/17, 0, 1/5)", "equivalent_wavevectors": 6, "frequency_cm-1": 31, "speed_km_per_s": 4.7, "lifetime_ps": 130, "percent_of_heat": 2.4}, {"branch": 2, "at": "q = (1/17, 0, 0)", "equivalent_wavevectors": 6, "frequency_cm-1": 18, "speed_km_per_s": 2.9, "lifetime_ps": 280, "percent_of_heat": 2.3}, {"branch": 5, "at": "q = (1/17, 1/17, 1/5)", "equivalent_wavevectors": 12, "frequency_cm-1": 51, "speed_km_per_s": 4.1, "lifetime_ps": 58, "percent_of_heat": 1.3}, {"branch": 2, "at": "q = (1/17, 0, 1/5)", "equivalent_wavevectors": 6, "frequency_cm-1": 20, "speed_km_per_s": 2.7, "lifetime_ps": 190, "percent_of_heat": 1.2}, {"branch": 2, "at": "q = (0, 1/17, 1/5)", "equivalent_wavevectors": 6, "frequency_cm-1": 19, "speed_km_per_s": 2.7, "lifetime_ps": 180, "percent_of_heat": 1.1}, {"branch": 5, "at": "q = (0, 1/17, 2/5)", "equivalent_wavevectors": 6, "frequency_cm-1": 34, "speed_km_per_s": 4.2, "lifetime_ps": 88, "percent_of_heat": 1.1}], "heat_capacity_weighted_anharmonic_linewidth_percent_of_frequency": 0.6, "cubic_forces_at_classical_thermal_displacements_percent_of_harmonic": 17, "four_phonon_percent_of_heat_carrying_phonons_scattering": 9, "tunnelling_percent_of_conductivity": 0}, "ground_state": {"method": "r²SCAN+rVV10", "program": "dft", "energy_above_hull_meV_per_atom": 11, "magnetic_order": "none"}, "notes_on_the_results": {"notes": ["The conductivity would be 12% higher without four-phonon scattering, and 10% lower in the relaxation-time approximation.", "Our own correction for the longest sound waves, which phono3py's mesh samples poorly, gives 7% of the conductivity.", "By the fitted force constants, the lowest optical mode at Γ is 21 cm⁻¹, moving the atoms mostly perpendicular to c, with 56% of its kinetic energy on Ga (29% on Ga2 and 26% on Ga1), 33% on Se and 12% on S; and the lowest mode of the waves that double the cell, at A, is 14 cm⁻¹, moving the atoms mostly perpendicular to c, with 57% of its kinetic energy on Ga (30% on Ga1 and 26% on Ga2), 29% on Se and 14% on S. Under 40 cm⁻¹ the fit can be off by tens of cm⁻¹, and can hide a weak instability. A mode can be low because its atoms are heavy, so these shares needn't show which atom is held most loosely.", "A separate calculation of its harmonic spectrum, by frozen waves, found no imaginary mode at its own wavevectors."]}, "run_times": {"this_property": ["Drawing of randomly displaced supercells: 1 s on 4 vCPUs (Intel Xeon).", "r²SCAN+rVV10 single point, 88 runs: from 7 s (40 atoms, 5 k-points) to 22 s (40 atoms, 24 k-points) on 16 vCPUs (AMD EPYC), summing to 14 min.", "r²SCAN+rVV10 single point, 24 runs (24 atoms): from 11 s (9 k-points) to 21 s (10 k-points) on 4 vCPUs (AMD EPYC), summing to 6.1 min.", "r²SCAN DFPT permittivity and Born charges with their ground state (8 atoms, 144 k-points, further k-points of its own for the field's response): 78 s on 4 vCPUs (Intel Xeon Platinum 8488C).", "phono3py and FourPhonon, phonon Boltzmann transport with three-phonon scattering and randomly sampled four-phonon processes, after a fit of force constants to given forces (8 atoms, 1,445 three-phonon q-points): 7.9 min on 16 vCPUs (AMD EPYC).", "Together these used 6.4 vCPU-hours."]}}